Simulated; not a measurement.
{"formula": "Ag2IrF6", "space_group": "P4_2/mnm", "property": "altermagnetism and spin splitting", "method": {"name": "r²SCAN", "program": "dft", "known_error": "Its classing of a given order agreed with a second analysis for all 137 antiferromagnets in our tests, so it is as sure as the calculated order and structure."}, "notes": ["These values belong to the calculated collinear order, which may well not be the real one, and another order would have others.", "In the calculated order, spins are opposed in half of the Ir–Ir pairs at 5.15 Å and in half at 6.45 Å. The real crystal's pattern can be another.", "The values leave out spin–orbit coupling.", "The remaining notes are on the crystal's structure and ground state.", "The magnetic orders were compared without spin–orbit coupling, which is strong on Ir, and can change which is lowest.", "r²SCAN can choose the wrong magnetic order, or give one to a crystal that really has none."], "caution": "Some of these results are doubtful; see the notes after them.", "values": {"is_altermagnet": false, "largest_spin_moment_within_a_sphere_μB": 0.48, "best_other_order_less_best_altermagnet_meV_per_magnetic_atom": -0.8}, "structure": {"cell": {"a": 5.146, "c": 10.644}, "sites": [["Ag", "4e", 0, 0, 0.3366], ["Ir", "2a", 0, 0, 0], ["F", "4f", 0.2659, 0.2659, 0], ["F", "8j", 0.3227, 0.3227, 0.3611]], "relaxed_in": "r²SCAN", "starting_structure": "a calculated one from the Open Quantum Materials Database"}, "ground_state": {"method": "r²SCAN", "program": "dft", "energy_above_hull_meV_per_atom": 0, "magnetic_order": "antiferromagnetic", "kind_of_order_is_decided_in_this_method": false}, "notes_on_the_results": {"notes": ["It isn't an altermagnet, since a translation takes one spin's atoms to the other's, which makes the two spins' bands the same at every k-point. Of the orders that were searched, the best altermagnet lies within 1 meV per Ir of it, which is too close to rank. That compares the best order of each sort on the structure and k-points of the search's rougher runs, and so leaves out what each gains by relaxing.", "The remaining notes are on the crystal's structure and ground state.", "The magnetic order is undecided, since the lowest states are too close to rank with confidence.", "The gap depends on the order: in r²SCAN and on the same k-points, another state, with a net moment of 1.0 μB per formula unit, has a gap that is 0.11 eV narrower.", "The ground state's band edges weren't searched for again with spin–orbit coupling, so its gap with that may be too wide.", "Without a U, the gap in r²SCAN of a compound with moments on an open d shell can be several times too narrow."]}}